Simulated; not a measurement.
{"material": "amorphous AlN on Ga₂AsP", "family": "amorphous insulators on silicon, germanium and other cubic channels", "design": {"channel": "Ga2AsP", "host": "Al", "guest": null, "share": 0.2, "nitrogen": 1}, "what": "one periodic stack of amorphous AlN and Ga₂AsP(001), with two interfaces", "formula": "Al89Ga48As20N97P20", "method": "A stack is periodic, with two abrupt interfaces on Ga₂AsP(001), and has no native oxide, interlayer, hydrogen or fixed charge. Both of the channel's faces end in Ga. The insulator has just enough extra anions to take the electrons of the faces' cut bonds. The channel is an unstrained, ordered cell of eight atoms, and not a random alloy. The insulator was melted and quenched between the faces by the learned potential PET-MAD, with every mass set to 25 u, under restraints that keep the channel whole, its back bonds free of anions, the anions apart and the film unpolarised. Then r²SCAN relaxed it for up to about eight steps at one k-point, with the channel's inner planes held, and lined up the two sides by the potentials at their atoms. The insulator's edges are medians over 6 cells of the glass alone, which PET-MAD quenched and r²SCAN relaxed. They are from PBE0 with 1/ε∞ of exact exchange, in one snapshot of PET-MAD's zero-point and 300 K vibrations. The channel's edges are HSE06's at r²SCAN's lattice, with the valence edge raised as spin–orbit coupling raises r²SCAN's. The code is our DFT code, but for the channel's lattice and spin–orbit shift and the glass's ε∞, which are VASP's.", "check_against_measurements": {"summary": "This method failed its check, against internal photoemission from one group on 12 channels and photoemission from seven groups on silicon. Between channels, a change in the insulator's conduction edge over the channel's valence edge was 0.68 eV off (root mean square), where 0.5 was allowed and predicting no change gives 0.70. A change of insulator was 0.69 eV off for electrons, against 0.64, and 0.87 for holes, against 0.92. Without silica, both were about twice as far off as predicting no change. Against internal photoemission, the conduction edges of insulators other than silica lay 0.5 eV too low on silicon, on average, and 0.5 eV too high on germanium. Barriers for holes were 0.7 eV too high on average, and Al₂O₃'s and HfO₂'s on silicon 0.9 to 2.3 eV too high. Nine of the alloy channels weren't compared, SiGe among them. The channel's gap, which the barrier for electrons subtracts, is unchecked, as are the density, the permittivity and the bonds.", "properties": {}}, "caveats": ["The potential feels no long-range field, and it sets where the ions near the interface end up, and so the interface's dipole. Melting eight pairs again in r²SCAN moved their mean barriers by up to 0.7 eV, and the standard errors leave that out.", "A stack has a gap if r²SCAN gives it over 0.3 eV at its one k-point. The others are averaged in, and the mean is unsound if they are the majority.", "By our own rule, a cell is partly crystallised if its cations' strongest Bragg peak is over half a perfect crystal's. Glassy ones have 0.15 to 0.4 of it, and some lie between.", "The hybrid's gaps of these glasses can miss those of real films by about 2 eV either way. Silica's is 9.9 eV against a measured 8.9 (Afanas'ev and Stesmans, 2000)."], "this_stack": {"electron_barrier_ev": 0.399, "hole_barrier_ev": 1.424, "r2scan_gap_at_one_k_point_ev": 1.654}, "mean_of_all_stacks": {"electron_barrier_ev": 0.539, "hole_barrier_ev": 1.284, "percent_with_a_gap": 90.0}, "partly_crystallised": false, "strongest_bragg_peak_of_the_cations": 0.183, "mean_atom_of_the_channel_faces": {"bonds_to_insulator_anions": 1.75, "bonds_to_insulator_cations": 0.438, "bonds_along_the_face": 0.0, "share_with_under_four_bonds": 0.5}, "largest_force_left_ev_angstrom": 0.035, "quench_ps": 13.8, "structure_from_learned_potential": {"lattice_angstrom": [[11.115, 0.0, 0.0], [0.0, 11.115, 0.0], [0.0, 0.0, 33.28]], "sites_fractional": [["Ga", 0.034, 0.9889, 0.4206], ["Ga", 0.2428, 0.2802, 0.405], ["Ga", 0.0165, 0.5125, 0.4204], ["Ga", 0.2625, 0.7087, 0.4339], ["Ga", 0.5478, 0.9403, 0.4298], ["Ga", 0.829, 0.2675, 0.43], ["Ga", 0.5638, 0.5024, 0.4209], ["Ga", 0.8167, 0.7967, 0.4096], ["P", 0.1196, 0.4008, 0.3709], ["As", 0.377, 0.1475, 0.3702], ["P", 0.1563, 0.8655, 0.3807], ["As", 0.3946, 0.6137, 0.383], ["P", 0.6577, 0.3647, 0.3798], ["As", 0.9013, 0.1251, 0.3788], ["P", 0.6495, 0.8747, 0.3752], ["As", 0.8897, 0.6284, 0.375], ["Ga", 0.0084, 0.2532, 0.3329], ["Ga", 0.2506, 0.003, 0.3353], ["Ga", 0.0194, 0.7607, 0.3354], ["Ga", 0.2592, 0.5127, 0.3336], ["Ga", 0.519, 0.2651, 0.3343], ["Ga", 0.7599, 0.0167, 0.3341], ["Ga", 0.5046, 0.747, 0.3359], ["Ga", 0.75, 0.5027, 0.335], ["P", 0.125, 0.125, 0.2922], ["As", 0.375, 0.375, 0.2922], ["P", 0.125, 0.625, 0.2922], ["As", 0.375, 0.875, 0.2922], ["P", 0.625, 0.125, 0.2922], ["As", 0.875, 0.375, 0.2922], ["P", 0.625, 0.625, 0.2922], ["As", 0.875, 0.875, 0.2922], ["Ga", 0.0044, 0.0, 0.2505], ["Ga", 0.2456, 0.25, 0.2505], ["Ga", 0.0044, 0.5, 0.2505], ["Ga", 0.2456, 0.75, 0.2505], ["Ga", 0.5044, 0.0, 0.2505], ["Ga", 0.7456, 0.25, 0.2505], ["Ga", 0.5044, 0.5, 0.2505], ["Ga", 0.7456, 0.75, 0.2505], ["P", 0.125, 0.375, 0.2087], ["As", 0.375, 0.125, 0.2087], ["P", 0.125, 0.875, 0.2087], ["As", 0.375, 0.625, 0.2087], ["P", 0.625, 0.375, 0.2087], ["As", 0.875, 0.125, 0.2087], ["P", 0.625, 0.875, 0.2087], ["As", 0.875, 0.625, 0.2087], ["Ga", 0.0044, 0.25, 0.167], ["Ga", 0.2456, 0.0, 0.167], ["Ga", 0.0044, 0.75, 0.167], ["Ga", 0.2456, 0.5, 0.167], ["Ga", 0.5044, 0.25, 0.167], ["Ga", 0.7456, 0.0, 0.167], ["Ga", 0.5044, 0.75, 0.167], ["Ga", 0.7456, 0.5, 0.167], ["P", 0.125, 0.125, 0.1252], ["As", 0.375, 0.375, 0.1252], ["P", 0.125, 0.625, 0.1252], ["As", 0.375, 0.875, 0.1252], ["P", 0.625, 0.125, 0.1252], ["As", 0.875, 0.375, 0.1252], ["P", 0.625, 0.625, 0.1252], ["As", 0.875, 0.875, 0.1252], ["Ga", 0.9964, 0.0055, 0.0827], ["Ga", 0.2418, 0.2567, 0.0818], ["Ga", 0.0077, 0.4951, 0.0828], ["Ga", 0.2307, 0.7634, 0.0855], ["Ga", 0.4983, 0.0095, 0.0812], ["Ga", 0.7467, 0.2461, 0.0817], ["Ga", 0.501, 0.5053, 0.0845], ["Ga", 0.7409, 0.7522, 0.0812], ["P", 0.1139, 0.3721, 0.0371], ["As", 0.3746, 0.1419, 0.0394], ["P", 0.0999, 0.87, 0.0412], ["As", 0.3767, 0.6548, 0.0481], ["P", 0.617, 0.3704, 0.0424], ["As", 0.8644, 0.1127, 0.0362], ["P", 0.6178, 0.8794, 0.0354], ["As", 0.88, 0.623, 0.0403], ["Ga", 0.9744, 0.2056, 0.9812], ["Ga", 0.2183, 0.015, 0.009], ["Ga", 0.99, 0.7348, 0.9881], ["Ga", 0.2535, 0.5142, 0.0143], ["Ga", 0.4918, 0.2827, 0.9884], ["Ga", 0.7614, 0.9596, 0.9887], ["Ga", 0.4477, 0.8114, 0.9975], ["Ga", 0.7275, 0.5101, 0.0079], ["N", 0.3878, 0.6506, 0.7617], ["Al", 0.2436, 0.2729, 0.7851], ["Al", 0.2482, 0.8468, 0.8527], ["Al", 0.6644, 0.968, 0.5367], ["Al", 0.6147, 0.1303, 0.486], ["N", 0.4128, 0.274, 0.5567], ["N", 0.6994, 0.01, 0.7234], ["Al", 0.4008, 0.3339, 0.71], ["Al", 0.1575, 0.2324, 0.6665], ["Al", 0.4037, 0.4448, 0.5594], ["Al", 0.9084, 0.1466, 0.8514], ["Al", 0.0968, 0.0157, 0.9135], ["Al", 0.0179, 0.7459, 0.4785], ["Al", 0.7014, 0.7409, 0.6663], ["N", 0.6615, 0.3857, 0.7919], ["Al", 0.8851, 0.0107, 0.4818], ["Al", 0.7075, 0.7136, 0.7589], ["N", 0.372, 0.4912, 0.6124], ["Al", 0.1494, 0.2862, 0.8735], ["N", 0.0334, 0.6886, 0.728], ["N", 0.1943, 0.0768, 0.6806], ["Al", 0.9852, 0.7172, 0.7829], ["Al", 0.8814, 0.2906, 0.6924], ["N", 0.9579, 0.4523, 0.6899], ["Al", 0.7151, 0.7136, 0.9374], ["Al", 0.175, 0.6924, 0.6767], ["Al", 0.0567, 0.8532, 0.714], ["Al", 0.6625, 0.4267, 0.7318], ["Al", 0.2382, 0.4301, 0.6381], ["N", 0.8478, 0.8045, 0.9587], ["N", 0.2535, 0.2332, 0.4588], ["Al", 0.3903, 0.927, 0.5778], ["N", 0.6184, 0.2801, 0.9392], ["Al", 0.633, 0.4395, 0.9176], ["Al", 0.5637, 0.2247, 0.5792], ["N", 0.926, 0.5711, 0.814], ["N", 0.318, 0.0483, 0.61], ["Al", 0.0129, 0.6212, 0.5598], ["Al", 0.811, 0.6432, 0.6012], ["N", 0.3553, 0.7675, 0.5942], ["N", 0.3235, 0.9151, 0.977], ["Al", 0.9844, 0.5346, 0.6426], ["Al", 0.4356, 0.7724, 0.6449], ["Al", 0.0643, 0.2908, 0.5631], ["N", 0.7116, 0.6666, 0.5561], ["Al", 0.4587, 0.6584, 0.8135], ["Al", 0.3805, 0.2965, 0.4966], ["Al", 0.3988, 0.4041, 0.8576], ["N", 0.3918, 0.4471, 0.9872], ["Al", 0.7465, 0.5292, 0.8001], ["Al", 0.8952, 0.6235, 0.867], ["Al", 0.3333, 0.7967, 0.7374], ["N", 0.9514, 0.9849, 0.7185], ["Al", 0.5579, 0.7085, 0.5767], ["N", 0.0134, 0.9948, 0.6044], ["N", 0.5183, 0.4669, 0.6965], ["N", 0.8608, 0.0399, 0.8088], ["N", 0.0314, 0.243, 0.7074], ["N", 0.4659, 0.4958, 0.9089], ["N", 0.3833, 0.9589, 0.4388], ["N", 0.9608, 0.0083, 0.8836], ["Al", 0.4366, 0.5915, 0.496], ["Al", 0.5174, 0.2925, 0.7972], ["N", 0.9182, 0.8674, 0.4476], ["Al", 0.6852, 0.3302, 0.8463], ["Al", 0.463, 0.6725, 0.8969], ["Al", 0.1874, 0.9652, 0.7882], ["Al", 0.4139, 0.8944, 0.4884], ["Al", 0.2668, 0.6267, 0.5977], ["Al", 0.9092, 0.4614, 0.4986], ["N", 0.8991, 0.2451, 0.5696], ["Al", 0.6253, 0.9607, 0.6233], ["N", 0.1217, 0.6204, 0.4554], ["Al", 0.4393, 0.0799, 0.6518], ["Al", 0.0788, 0.0964, 0.7237], ["N", 0.2811, 0.2783, 0.8402], ["N", 0.8316, 0.9254, 0.5286], ["Al", 0.0971, 0.3922, 0.7199], ["N", 0.4934, 0.2169, 0.4668], ["N", 0.7495, 0.1845, 0.8646], ["N", 0.2088, 0.883, 0.9075], ["Al", 0.8182, 0.0182, 0.6831], ["Al", 0.8351, 0.9621, 0.7596], ["Al", 0.2138, 0.2163, 0.9434], ["Al", 0.2764, 0.1867, 0.5793], ["N", 0.5659, 0.8929, 0.5745], ["Al", 0.8032, 0.391, 0.5815], ["N", 0.0923, 0.8433, 0.8178], ["Al", 0.9026, 0.3895, 0.8971], ["N", 0.5812, 0.1295, 0.6254], ["Al", 0.7873, 0.2347, 0.5251], ["Al", 0.3485, 0.3999, 0.9369], ["Al", 0.6928, 0.7841, 0.8431], ["N", 0.4006, 0.7693, 0.8565], ["Al", 0.5361, 0.4953, 0.6374], ["N", 0.1422, 0.6535, 0.9669], ["Al", 0.6088, 0.1513, 0.7309], ["N", 0.3635, 0.5338, 0.8307], ["N", 0.502, 0.9204, 0.6597], ["N", 0.9953, 0.3081, 0.8512], ["Al", 0.5063, 0.201, 0.9058], ["N", 0.8398, 0.8037, 0.7766], ["N", 0.1152, 0.1025, 0.9688], ["Al", 0.6546, 0.5382, 0.5215], ["N", 0.5844, 0.9549, 0.486], ["N", 0.186, 0.3829, 0.9226], ["Al", 0.3308, 0.9921, 0.9273], ["Al", 0.1122, 0.231, 0.4887], ["N", 0.0943, 0.8316, 0.659], ["N", 0.7475, 0.0231, 0.9376], ["Al", 0.4781, 0.9896, 0.7956], ["N", 0.9127, 0.4037, 0.4467], ["N", 0.9268, 0.6356, 0.5085], ["Al", 0.3802, 0.1233, 0.4425], ["Al", 0.0211, 0.4327, 0.8121], ["N", 0.3868, 0.3483, 0.7657], ["N", 0.7083, 0.2837, 0.7066], ["Al", 0.6941, 0.0747, 0.8235], ["N", 0.0886, 0.8546, 0.518], ["Al", 0.2404, 0.7775, 0.53], ["N", 0.7669, 0.4074, 0.5259], ["N", 0.6081, 0.9299, 0.83], ["Al", 0.1039, 0.5282, 0.9326], ["N", 0.9164, 0.5101, 0.5927], ["Al", 0.3125, 0.5018, 0.7803], ["N", 0.2004, 0.8932, 0.7388], ["N", 0.1592, 0.164, 0.5388], ["N", 0.1446, 0.4175, 0.7746], ["Al", 0.7556, 0.1845, 0.9245], ["N", 0.7864, 0.1554, 0.4736], ["Al", 0.5137, 0.8969, 0.8741], ["N", 0.8977, 0.2704, 0.9364], ["N", 0.4489, 0.0436, 0.8932], ["N", 0.4356, 0.9318, 0.7457], ["N", 0.147, 0.5763, 0.6372], ["N", 0.1632, 0.2919, 0.6116], ["Al", 0.6826, 0.2423, 0.6503], ["N", 0.3337, 0.4563, 0.5039], ["N", 0.7718, 0.8956, 0.6459], ["N", 0.5214, 0.2938, 0.8562], ["N", 0.6548, 0.1427, 0.541], ["Al", 0.9793, 0.9031, 0.5591], ["N", 0.972, 0.539, 0.9046], ["N", 0.0636, 0.3889, 0.5153], ["N", 0.6365, 0.6631, 0.809], ["N", 0.1975, 0.1325, 0.8951], ["N", 0.1778, 0.6234, 0.549], ["N", 0.3183, 0.9834, 0.8236], ["Al", 0.1779, 0.5146, 0.5043], ["N", 0.3425, 0.712, 0.6862], ["N", 0.2439, 0.3653, 0.6891], ["Al", 0.4817, 0.5673, 0.9652], ["Al", 0.8472, 0.9128, 0.912], ["N", 0.3795, 0.2351, 0.9432], ["N", 0.6113, 0.7629, 0.897], ["N", 0.6115, 0.7449, 0.7143], ["N", 0.0454, 0.0751, 0.4726], ["N", 0.6535, 0.3694, 0.6116], ["N", 0.5837, 0.5645, 0.4701], ["Al", 0.2526, 0.7743, 0.9498], ["N", 0.8382, 0.1663, 0.6533], ["Al", 0.1624, 0.0109, 0.5138], ["N", 0.3486, 0.7327, 0.4855], ["Al", 0.8968, 0.5963, 0.7107], ["N", 0.8565, 0.6662, 0.657], ["Al", 0.9189, 0.1288, 0.6079], ["N", 0.5806, 0.666, 0.6324], ["Al", 0.3115, 0.0493, 0.7245], ["Al", 0.4732, 0.6258, 0.7132], ["Al", 0.9371, 0.8299, 0.6344], ["N", 0.4445, 0.1645, 0.7024], ["Al", 0.8274, 0.7532, 0.5328], ["N", 0.7658, 0.5584, 0.7431], ["Al", 0.5656, 0.9071, 0.7122], ["N", 0.9327, 0.7566, 0.5824], ["N", 0.8472, 0.7884, 0.8677], ["Al", 0.3193, 0.1165, 0.8566], ["N", 0.1948, 0.1228, 0.7648], ["N", 0.6544, 0.5681, 0.9601], ["Al", 0.9428, 0.9046, 0.8371], ["N", 0.5046, 0.5719, 0.5468], ["N", 0.3125, 0.9402, 0.5287], ["N", 0.41, 0.7077, 0.95], ["N", 0.7519, 0.454, 0.8772], ["Al", 0.1623, 0.9782, 0.6368], ["N", 0.5696, 0.1366, 0.7865]]}, "structure_after_r2scan": {"lattice_angstrom": [[11.115, 0.0, 0.0], [0.0, 11.115, 0.0], [0.0, 0.0, 33.28]], "sites_fractional": [["Ga", 0.0266, 0.9753, 0.4208], ["Ga", 0.2405, 0.2703, 0.4046], ["Ga", 0.0079, 0.5004, 0.4205], ["Ga", 0.2551, 0.6938, 0.4348], ["Ga", 0.5357, 0.9263, 0.429], ["Ga", 0.8215, 0.254, 0.4303], ["Ga", 0.5576, 0.4924, 0.4205], ["Ga", 0.8078, 0.7864, 0.4095], ["P", 0.1179, 0.3938, 0.3713], ["As", 0.3779, 0.1388, 0.3703], ["P", 0.1531, 0.8569, 0.3812], ["As", 0.3913, 0.6075, 0.383], ["P", 0.6546, 0.3572, 0.3795], ["As", 0.8993, 0.1168, 0.3789], ["P", 0.6448, 0.8712, 0.3749], ["As", 0.8858, 0.6212, 0.3747], ["Ga", 0.0058, 0.249, 0.3331], ["Ga", 0.2466, 0.9988, 0.3357], ["Ga", 0.016, 0.7572, 0.3357], ["Ga", 0.2558, 0.5086, 0.3336], ["Ga", 0.5162, 0.2621, 0.3342], ["Ga", 0.7569, 0.0137, 0.3341], ["Ga", 0.5031, 0.7444, 0.3361], ["Ga", 0.746, 0.4985, 0.3351], ["P", 0.125, 0.125, 0.2922], ["As", 0.375, 0.375, 0.2922], ["P", 0.125, 0.625, 0.2922], ["As", 0.375, 0.875, 0.2922], ["P", 0.625, 0.125, 0.2922], ["As", 0.875, 0.375, 0.2922], ["P", 0.625, 0.625, 0.2922], ["As", 0.875, 0.875, 0.2922], ["Ga", 0.0044, 0.0, 0.2505], ["Ga", 0.2456, 0.25, 0.2505], ["Ga", 0.0044, 0.5, 0.2505], ["Ga", 0.2456, 0.75, 0.2505], ["Ga", 0.5044, 0.0, 0.2505], ["Ga", 0.7456, 0.25, 0.2505], ["Ga", 0.5044, 0.5, 0.2505], ["Ga", 0.7456, 0.75, 0.2505], ["P", 0.125, 0.375, 0.2087], ["As", 0.375, 0.125, 0.2087], ["P", 0.125, 0.875, 0.2087], ["As", 0.375, 0.625, 0.2087], ["P", 0.625, 0.375, 0.2087], ["As", 0.875, 0.125, 0.2087], ["P", 0.625, 0.875, 0.2087], ["As", 0.875, 0.625, 0.2087], ["Ga", 0.0044, 0.25, 0.167], ["Ga", 0.2456, 0.0, 0.167], ["Ga", 0.0044, 0.75, 0.167], ["Ga", 0.2456, 0.5, 0.167], ["Ga", 0.5044, 0.25, 0.167], ["Ga", 0.7456, 0.0, 0.167], ["Ga", 0.5044, 0.75, 0.167], ["Ga", 0.7456, 0.5, 0.167], ["P", 0.125, 0.125, 0.1252], ["As", 0.375, 0.375, 0.1252], ["P", 0.125, 0.625, 0.1252], ["As", 0.375, 0.875, 0.1252], ["P", 0.625, 0.125, 0.1252], ["As", 0.875, 0.375, 0.1252], ["P", 0.625, 0.625, 0.1252], ["As", 0.875, 0.875, 0.1252], ["Ga", 0.9966, 0.0037, 0.0824], ["Ga", 0.242, 0.2525, 0.0827], ["Ga", 0.0064, 0.4956, 0.0829], ["Ga", 0.23, 0.7622, 0.0852], ["Ga", 0.4989, 0.0065, 0.0812], ["Ga", 0.7461, 0.2451, 0.0818], ["Ga", 0.505, 0.5019, 0.0846], ["Ga", 0.7394, 0.7504, 0.081], ["P", 0.1082, 0.3623, 0.0391], ["As", 0.3694, 0.1329, 0.039], ["P", 0.0939, 0.8629, 0.0414], ["As", 0.3742, 0.646, 0.0482], ["P", 0.6121, 0.3614, 0.042], ["As", 0.8553, 0.1035, 0.0366], ["P", 0.6086, 0.8699, 0.0355], ["As", 0.8736, 0.6181, 0.0396], ["Ga", 0.9581, 0.1874, 0.9794], ["Ga", 0.2088, 0.0067, 0.0087], ["Ga", 0.9757, 0.7246, 0.9852], ["Ga", 0.2614, 0.4867, 0.0206], ["Ga", 0.4815, 0.2677, 0.9875], ["Ga", 0.7493, 0.9457, 0.9885], ["Ga", 0.4367, 0.8005, 0.9966], ["Ga", 0.7206, 0.5017, 0.0072], ["N", 0.3715, 0.633, 0.7612], ["Al", 0.2265, 0.2558, 0.7843], ["Al", 0.2324, 0.834, 0.8529], ["Al", 0.6523, 0.9486, 0.5363], ["Al", 0.6054, 0.1127, 0.4859], ["N", 0.4006, 0.2564, 0.5567], ["N", 0.682, 0.9919, 0.723], ["Al", 0.384, 0.3159, 0.7096], ["Al", 0.1424, 0.2142, 0.6664], ["Al", 0.3919, 0.4274, 0.5592], ["Al", 0.8913, 0.1311, 0.851], ["Al", 0.0821, 0.0033, 0.9128], ["Al", 0.0091, 0.7298, 0.4786], ["Al", 0.684, 0.7227, 0.6653], ["N", 0.6455, 0.3694, 0.7914], ["Al", 0.8749, 0.9937, 0.4818], ["Al", 0.6888, 0.6963, 0.7583], ["N", 0.3568, 0.4734, 0.612], ["Al", 0.1339, 0.2741, 0.8726], ["N", 0.0138, 0.6718, 0.7279], ["N", 0.1771, 0.0587, 0.6807], ["Al", 0.9646, 0.7002, 0.7824], ["Al", 0.8653, 0.2722, 0.692], ["N", 0.9413, 0.4343, 0.6897], ["Al", 0.7002, 0.7022, 0.9363], ["Al", 0.1603, 0.676, 0.6755], ["Al", 0.0404, 0.8351, 0.7138], ["Al", 0.646, 0.4088, 0.7314], ["Al", 0.2232, 0.4117, 0.6378], ["N", 0.8308, 0.794, 0.9583], ["N", 0.2438, 0.2184, 0.4582], ["Al", 0.3764, 0.91, 0.5778], ["N", 0.6016, 0.2669, 0.939], ["Al", 0.6173, 0.4272, 0.9174], ["Al", 0.5511, 0.2061, 0.5788], ["N", 0.9071, 0.5547, 0.8133], ["N", 0.3036, 0.0307, 0.6102], ["Al", 0.0019, 0.6029, 0.5595], ["Al", 0.8032, 0.6252, 0.6009], ["N", 0.3331, 0.7528, 0.5941], ["N", 0.3138, 0.9051, 0.9767], ["Al", 0.9706, 0.5152, 0.6426], ["Al", 0.4182, 0.7546, 0.6441], ["Al", 0.0519, 0.2721, 0.5627], ["N", 0.7024, 0.6475, 0.5568], ["Al", 0.4403, 0.6428, 0.8134], ["Al", 0.3698, 0.2787, 0.4968], ["Al", 0.3806, 0.3891, 0.8571], ["N", 0.3875, 0.4296, 0.9877], ["Al", 0.7293, 0.5133, 0.7993], ["Al", 0.8765, 0.6073, 0.8663], ["Al", 0.3163, 0.7788, 0.7371], ["N", 0.9339, 0.9665, 0.7184], ["Al", 0.5495, 0.6898, 0.5765], ["N", 0.9974, 0.9761, 0.6047], ["N", 0.5021, 0.4493, 0.696], ["N", 0.8429, 0.023, 0.8088], ["N", 0.0152, 0.2254, 0.7069], ["N", 0.4505, 0.4834, 0.9091], ["N", 0.3716, 0.9439, 0.4391], ["N", 0.9444, 0.9937, 0.8833], ["Al", 0.427, 0.5745, 0.4962], ["Al", 0.5009, 0.2761, 0.7969], ["N", 0.9111, 0.8532, 0.4476], ["Al", 0.6683, 0.3163, 0.846], ["Al", 0.4465, 0.6599, 0.8973], ["Al", 0.1695, 0.9482, 0.7877], ["Al", 0.4039, 0.8786, 0.4885], ["Al", 0.2518, 0.6081, 0.5975], ["Al", 0.8985, 0.4447, 0.4985], ["N", 0.887, 0.2268, 0.5695], ["Al", 0.6097, 0.9422, 0.6228], ["N", 0.1138, 0.6048, 0.4558], ["Al", 0.4248, 0.0616, 0.6515], ["Al", 0.0607, 0.0788, 0.7233], ["N", 0.2654, 0.2629, 0.8392], ["N", 0.8202, 0.9068, 0.5286], ["Al", 0.0808, 0.3749, 0.7193], ["N", 0.4833, 0.1992, 0.4675], ["N", 0.7323, 0.1701, 0.8641], ["N", 0.1966, 0.8757, 0.9074], ["Al", 0.8011, 0.0003, 0.6829], ["Al", 0.8174, 0.9443, 0.7595], ["Al", 0.1973, 0.2051, 0.9422], ["Al", 0.264, 0.1691, 0.5793], ["N", 0.5521, 0.8725, 0.574], ["Al", 0.7912, 0.3727, 0.5814], ["N", 0.0749, 0.8284, 0.8177], ["Al", 0.887, 0.3745, 0.8962], ["N", 0.5671, 0.1106, 0.6251], ["Al", 0.776, 0.2169, 0.5252], ["Al", 0.3348, 0.3866, 0.9375], ["Al", 0.6752, 0.7691, 0.8424], ["N", 0.3834, 0.7539, 0.8563], ["Al", 0.5201, 0.4784, 0.6371], ["N", 0.1212, 0.6525, 0.963], ["Al", 0.5913, 0.1334, 0.7303], ["N", 0.3447, 0.518, 0.8302], ["N", 0.4861, 0.9021, 0.6591], ["N", 0.9787, 0.294, 0.8505], ["Al", 0.4893, 0.1879, 0.9047], ["N", 0.8197, 0.7865, 0.7763], ["N", 0.1023, 0.0902, 0.9683], ["Al", 0.6446, 0.5205, 0.5216], ["N", 0.5747, 0.9378, 0.4855], ["N", 0.1723, 0.3723, 0.9224], ["Al", 0.3176, 0.9848, 0.9279], ["Al", 0.103, 0.2139, 0.4884], ["N", 0.0783, 0.8144, 0.6588], ["N", 0.7336, 0.0123, 0.9379], ["Al", 0.4603, 0.9736, 0.7948], ["N", 0.9021, 0.3925, 0.4463], ["N", 0.9164, 0.6188, 0.5085], ["Al", 0.3701, 0.1075, 0.4425], ["Al", 0.0041, 0.4178, 0.8115], ["N", 0.3705, 0.3314, 0.7652], ["N", 0.6924, 0.2653, 0.7065], ["Al", 0.6767, 0.0596, 0.823], ["N", 0.0794, 0.8373, 0.5187], ["Al", 0.2315, 0.7603, 0.5314], ["N", 0.7558, 0.3895, 0.5259], ["N", 0.5905, 0.9146, 0.8291], ["Al", 0.0885, 0.5191, 0.9321], ["N", 0.9051, 0.4917, 0.5925], ["Al", 0.2963, 0.4845, 0.7796], ["N", 0.1841, 0.8758, 0.7385], ["N", 0.148, 0.1465, 0.5388], ["N", 0.1276, 0.4013, 0.7739], ["Al", 0.7388, 0.1719, 0.924], ["N", 0.777, 0.1395, 0.4736], ["Al", 0.4956, 0.8825, 0.8731], ["N", 0.8805, 0.2578, 0.936], ["N", 0.4325, 0.0312, 0.892], ["N", 0.4185, 0.9145, 0.745], ["N", 0.1323, 0.5577, 0.6372], ["N", 0.1492, 0.2739, 0.6115], ["Al", 0.6671, 0.2243, 0.65], ["N", 0.3241, 0.4391, 0.5038], ["N", 0.7563, 0.8777, 0.6453], ["N", 0.5048, 0.2812, 0.8557], ["N", 0.6442, 0.1232, 0.5412], ["Al", 0.9682, 0.8848, 0.5589], ["N", 0.9564, 0.5239, 0.9036], ["N", 0.0526, 0.3704, 0.515], ["N", 0.6182, 0.6463, 0.8087], ["N", 0.1784, 0.1223, 0.8939], ["N", 0.1659, 0.6047, 0.5489], ["N", 0.3008, 0.9679, 0.8229], ["Al", 0.1679, 0.4965, 0.5041], ["N", 0.3259, 0.6949, 0.6859], ["N", 0.2275, 0.3471, 0.6888], ["Al", 0.4698, 0.5549, 0.9653], ["Al", 0.8305, 0.9008, 0.9117], ["N", 0.363, 0.2202, 0.9428], ["N", 0.5937, 0.7507, 0.8967], ["N", 0.5941, 0.7267, 0.7136], ["N", 0.0367, 0.0586, 0.473], ["N", 0.6399, 0.351, 0.6114], ["N", 0.5748, 0.5505, 0.4705], ["Al", 0.2377, 0.7658, 0.9494], ["N", 0.8222, 0.1481, 0.6531], ["Al", 0.1523, 0.9936, 0.5137], ["N", 0.3395, 0.7168, 0.4865], ["Al", 0.879, 0.5788, 0.7101], ["N", 0.8394, 0.6481, 0.6564], ["Al", 0.9029, 0.11, 0.6076], ["N", 0.5605, 0.6496, 0.6324], ["Al", 0.2936, 0.0307, 0.7241], ["Al", 0.4568, 0.6082, 0.7126], ["Al", 0.9224, 0.8142, 0.6339], ["N", 0.428, 0.1467, 0.7019], ["Al", 0.817, 0.7349, 0.533], ["N", 0.7479, 0.5416, 0.7424], ["Al", 0.5484, 0.8887, 0.7116], ["N", 0.9223, 0.7385, 0.5823], ["N", 0.8291, 0.773, 0.8677], ["Al", 0.3002, 0.1011, 0.8558], ["N", 0.1779, 0.1055, 0.7642], ["N", 0.6424, 0.5568, 0.9597], ["Al", 0.9261, 0.8891, 0.8371], ["N", 0.4941, 0.5542, 0.5472], ["N", 0.302, 0.9247, 0.5285], ["N", 0.3944, 0.6941, 0.9504], ["N", 0.7357, 0.4398, 0.877], ["Al", 0.1467, 0.9609, 0.6367], ["N", 0.552, 0.1205, 0.786]]}, "definitions": "The barrier for holes is the channel's valence edge less the insulator's, and that for electrons is the insulator's conduction edge less the channel's. By our own rule, the glass's valence edge passes over one filled level for every 20 anions, which in oxides usually puts it 0.2 to 0.7 eV under the highest, and with nitrogen can put it further. Its conduction edge passes over up to as many empty levels that are spread over fewer than ten atoms.", "run_times": ["r²SCAN and HSE06 on the channel's crystal in our DFT code (8 atoms): 49 s on 16 vCPUs (AMD EPYC).", "melt, quench and vibrations of the glass with PET-MAD, 6 runs (142 atoms): 3,089 to 3,964 s each on 4 vCPUs (AMD EPYC).", "r²SCAN relaxation of the glass in our DFT code, 6 runs (142 atoms): 77 to 174 s each on 16 vCPUs (AMD EPYC, Intel Xeon).", "levels of the glass in our DFT code, once with HSE06 and twice with dielectric-dependent PBE0, 6 runs (142 atoms): 147 to 551 s each on 16 vCPUs (AMD EPYC, Intel Xeon).", "melt and quench of the insulator on the channel with PET-MAD, 10 runs (274 atoms): 700 to 1,284 s each on 16 vCPUs (AMD EPYC, Intel Xeon).", "r²SCAN relaxation of the stack in our DFT code, 10 runs (274 atoms): 188 to 434 s each on 16 vCPUs (AMD EPYC, Intel Xeon)."]}